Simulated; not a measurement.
{"formula": "MgP2O6", "space_group": "C2/c", "property": "orbital make-up of the electronic states", "method": {"name": "r²SCAN, with Löwdin's projections of the states", "program": "our DFT code", "known_error": "In our tests on 61 crystals, our DFT code and VASP agreed within 0.05 eV on a centre and 1 point on a share nine times in ten, but another choice of orbitals often changes a share by 10 to 60% of itself, and typically moves a centre by 0.1 eV, or by 0.3 for an early metal's d and 0.7 for a metal's p."}, "notes": ["Our DFT code projects the states on free atoms' orbitals, made orthogonal by Löwdin's method, and our own script averages over energy, so counts and shares are approximate.", "A shell's centre is the mean energy of the middle 80% of its filled states, over all its element's atoms, and its marks are the means around their 10% and 90% points. Its count includes its share of the bonds, so a formally empty shell has one too.", "What a shell has below the lowest energy that is counted, as in the 2s bands of N, O and F, is left out, so its count can be short.", "Energies are from the valence-band top, and states are counted down to −12 eV. A shell may have gaps between its marks, so its centre is a mean and needn't be a level. Weight in a distant band can pull a mark far out, and the centre too.", "The shares of the highest filled and the lowest empty state are means over any states that are degenerate with them. Those within 0.3 eV can differ, since a flatter band nearby can outweigh that state.", "The remaining notes are on the crystal's structure and ground state.", "The gap in r²SCAN is typically 20 to 30% too narrow, by our tests."], "caution": "Some of these results are doubtful; see the notes after them.", "structure": {"cell": {"a": 11.749, "b": 8.261, "c": 9.982, "beta": 119.04}, "sites": [["Mg", "4c", 0.25, 0.25, 0], ["Mg", "4e", 0, 0.5526, 0.25], ["P", "8f", 0.0088, 0.2383, 0.4768], ["P", "8f", 0.1972, 0.0096, 0.6967], ["O", "8f", 0.0289, 0.3809, 0.4033], ["O", "8f", 0.0493, 0.2588, 0.9185], ["O", "8f", 0.0759, 0.1072, 0.1517], ["O", "8f", 0.1444, 0.146, 0.5665], ["O", "8f", 0.2016, 0.4191, 0.8246], ["O", "8f", 0.2333, 0.0795, 0.8474]], "relaxed_in": "r²SCAN", "starting_structure": "a calculated one from the Materials Project"}, "values": {"filled_shells": {"P 3p": {"electrons_per_atom": 1.1, "centre_eV": -5.71, "lower_mark_eV": -10.0, "upper_mark_eV": -1.8}, "O 2p": {"electrons_per_atom": 5.1, "centre_eV": -2.85, "lower_mark_eV": -7.1, "upper_mark_eV": -0.5}}, "shares_within_0.3_eV_of_the_valence_band_top_percent": {"O 2p": 97, "P 3p": 1, "the rest": 2}, "shares_within_0.3_eV_of_the_conduction_band_bottom_percent": {"O 2p": 5, "P 3p": 1, "the rest": 94}, "shares_of_the_highest_filled_state_percent": {"O 2p": 97, "P 3p": 1, "the rest": 2}, "shares_of_the_lowest_empty_state_percent": {"O 2p": 4, "P 3p": 1, "the rest": 96}}, "ground_state": {"method": "r²SCAN", "program": "our DFT code", "energy_above_hull_meV_per_atom": 0, "magnetic_order": "none"}, "notes_on_the_results": {"notes": ["The rest of the states lies in shells that aren't named, such as most elements' outer s, or in no orbital, as between the atoms. At the conduction-band bottom it is so large that the named shells are a poor description. Most metals' empty p shells aren't projected on, so their neighbours' counts and shares take in part of that weight."]}, "run_times": {"this_property": ["Our DFT code, r²SCAN single point with density of states (36 atoms, 4×4×4 k-mesh, 9×9×9 k-mesh for the density of states): 72 s on 16 vCPUs (AMD EPYC)."]}}